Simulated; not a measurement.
{"material": "amorphous SiO₂/largely crystalline HfO₂ with an oxide layer of 75% Sn and 25% Ga", "family": "dipole layers between amorphous silica and largely crystalline hafnia", "design": {"dopant": "Sn", "codopant": "Ga", "share": 25}, "added_cations_1e14_per_cm2": {"Ga": 1.81, "Sn": 5.44}, "method": "Learned potentials made this structure. NEP89 quenched the two films, and PET-MAD relaxed them, and then, with every mass set to 25 u, melted the middle of the stack at 5000 K, held it at 3200 K for 4.5 ps, cooled it to 1400 K in 9 ps and then to 100 K, and relaxed it. r²SCAN at 500 eV (PAW, Γ point, dipole correction) then relaxed it for up to 12 steps, towards 0.12 eV/Å. Atoms tagged 0 stayed where the potentials put them, and those tagged 2 moved as one body. The undoped stacks' and crystalline oxides' values were calculated beforehand in the DFT code, with the same PAW files. A threshold shift is the vacuum step of a blank, which is the same stack with a layer of HfO₂, less this stack's.", "check_against_measurements": "This method missed its check: for six elements, differences between mean shifts were 0.32 V off, where 0.25 was allowed and predicting no change gives 0.44. That supports a large change's direction, and not its size. The other quantities are unchecked. No measured shift was compared for Ga. No measured shift was compared for Sn.", "limits": "There is no silicon channel, gate metal or fixed charge, and the layer was put at the interface by hand. The potentials have no explicit long-range electrostatics. PET-MAD's energies favour large dipoles more than r²SCAN's do, so it probably exaggerates differences between layers. The slab's free faces can set its gap. The melt's height is fixed by an assumed volume for each oxide, which the added thickness mostly repeats.", "note": "This is one small glass. Its step scatters from glass to glass by 0.6 to 1.2 V, depending on the layer, so only the mean of many is a prediction. A state's shares are as the DFT code divides it among the atoms, and another division would give other shares.", "zero_of_the_shifts": "The blank only adds HfO₂ to HfO₂, which should shift nothing, yet its vacuum step lies 0.26 ± 0.05 V from that of the stack with no layer, for an unknown cause. So the zero of these shifts is unsure by about that much, and those from the blank were mostly more negative than the measured ones.", "threshold_shift_of_all_cells_V": {"mean": 0.114, "standard_error": 0.069, "cells": 120, "mean_from_the_stack_with_no_layer": 0.375}, "r2SCAN": {"vacuum_step_hafnia_less_silica_eV": -1.917, "slab_gap_eV": 1.62, "highest_filled_state_shares": {"Si": 0.01, "O": 0.96, "Hf": 0.02, "Ga": 0.01, "Sn": 0.01}, "lowest_empty_state_shares": {"Si": 0.0, "O": 0.53, "Hf": 0.07, "Ga": 0.0, "Sn": 0.4}, "threshold_shift_V": 0.064, "largest_force_left_eV_per_angstrom": 0.111, "dopants": {"Ga": {"effective_coordination_number": 3.76, "oxygen_bond_angstrom": 1.834, "share_of_its_oxygens_on_Si": 0.5, "share_of_its_oxygens_on_Hf": 0.38}, "Sn": {"effective_coordination_number": 4.55, "oxygen_bond_angstrom": 2.014, "share_of_its_oxygens_on_Si": 0.32, "share_of_its_oxygens_on_Hf": 0.72}}, "Si_O_Si_bridges": 42, "oxygens_on_one_Si": 12, "O_O_bonds": 0}, "structure_from_the_learned_potentials": {"cell_angstrom": [10.5, 10.5, 29.0], "elements": "Si Si Si O O O O O Si O O O O O O O O O Si O Si O O O Si O O O O O Si O Si O O Si Si O Si Si Si O O O Si O O O Si O O Si O Si Si O O O O O O O O Si O O O Si Si O Si Si Hf O O Hf Hf O Hf O O O O O O Hf O Hf O Hf Hf O O Hf Hf O O O O Hf O O Hf O O O O Hf Hf Hf O Hf O O O O O Hf O O O O O Hf O Hf Hf O Hf O O O Hf O Hf O O O O O Hf O O O O Ga O O Sn O Sn O O Sn O Sn Sn O O O Sn O O O Ga O O", "tags": "10100011001001011011010010101011010110001111011001101101000110010101100012212221222112122222121212221112112111221111212111212122111122222121112111111111111111111111111", "positions_angstrom": [[5.786, 8.142, 11.26], [5.356, 6.507, 5.797], [6.463, 2.27, 10.051], [4.18, 5.397, 5.636], [1.628, 4.806, 5.564], [1.114, 8.47, 7.731], [6.006, 3.748, 10.531], [3.703, 2.936, 15.079], [8.049, 5.33, 6.008], [6.78, 2.412, 8.461], [3.583, 3.007, 10.069], [6.089, 2.103, 5.944], [2.906, 4.525, 7.86], [2.478, 5.118, 14.136], [0.042, 10.028, 5.932], [6.092, 2.148, 13.542], [5.803, 6.744, 12.064], [6.75, 5.894, 5.203], [2.838, 5.622, 9.107], [7.334, 8.688, 11.127], [1.043, 8.726, 6.138], [5.437, 8.025, 9.698], [2.514, 9.02, 5.579], [9.442, 9.755, 8.265], [0.933, 1.631, 9.36], [4.476, 9.098, 7.483], [4.787, 9.155, 12.012], [7.927, 3.803, 6.517], [1.654, 10.242, 12.418], [8.487, 1.21, 6.714], [0.26, 4.51, 10.36], [2.419, 0.925, 9.412], [0.017, 8.71, 8.888], [0.05, 4.296, 11.928], [3.513, 2.834, 5.923], [3.904, 1.566, 9.393], [7.371, 1.569, 12.737], [0.571, 7.324, 5.478], [4.574, 1.642, 6.296], [4.758, 7.742, 8.317], [3.226, 3.79, 13.688], [0.085, 0.95, 10.566], [5.255, 1.162, 10.228], [4.283, 4.056, 12.502], [0.358, 5.767, 5.917], [0.826, 3.188, 9.62], [0.862, 9.045, 10.205], [5.62, 6.753, 7.379], [9.351, 6.058, 8.443], [1.431, 5.603, 9.935], [9.34, 4.933, 9.612], [4.083, 9.208, 5.902], [3.992, 5.454, 10.237], [2.284, 6.606, 14.776], [9.804, 0.37, 7.136], [9.598, 7.437, 9.209], [4.896, 7.964, 5.177], [0.142, 5.61, 7.538], [4.504, 1.344, 7.901], [7.574, 1.835, 11.139], [0.67, 6.604, 15.094], [0.369, 1.413, 7.84], [4.37, 0.25, 5.478], [4.479, 4.089, 10.907], [9.456, 5.36, 5.182], [2.765, 7.809, 13.842], [3.315, 7.041, 8.483], [0.457, 10.086, 11.364], [8.143, 9.182, 12.406], [8.207, 6.273, 7.329], [3.06, 4.377, 6.236], [7.349, 2.369, 6.925], [5.986, 8.742, 19.11], [9.945, 5.269, 23.766], [6.449, 8.076, 23.822], [9.405, 7.644, 18.623], [1.199, 9.227, 23.391], [9.947, 0.019, 23.768], [8.196, 3.977, 23.395], [7.047, 2.903, 16.385], [1.197, 7.758, 22.0], [1.196, 5.233, 21.808], [2.946, 5.27, 23.762], [3.33, 3.432, 18.473], [1.161, 3.983, 16.891], [2.947, 1.394, 22.292], [9.54, 3.848, 15.157], [8.199, 9.226, 23.395], [6.444, 2.827, 23.823], [6.446, 1.39, 22.297], [1.196, 3.978, 23.39], [8.195, 2.506, 22.009], [9.277, 8.406, 16.706], [2.948, 6.644, 22.292], [7.32, 4.022, 17.995], [4.705, 10.483, 21.81], [10.039, 6.61, 20.2], [2.948, 8.08, 23.818], [4.702, 5.234, 21.81], [4.697, 3.977, 23.393], [1.428, 1.056, 17.949], [4.448, 7.404, 18.266], [7.676, 8.892, 15.509], [8.198, 7.756, 22.006], [10.065, 1.072, 20.214], [9.18, 0.973, 17.401], [8.196, 5.23, 21.812], [1.419, 0.066, 19.694], [0.193, 10.086, 16.664], [8.576, 1.717, 15.586], [4.7, 7.758, 22.004], [9.945, 1.391, 22.295], [5.804, 5.346, 17.69], [6.118, 0.368, 19.381], [1.173, 1.213, 15.496], [7.942, 2.532, 19.113], [8.196, 10.481, 21.813], [8.412, 0.644, 19.242], [6.446, 5.268, 23.769], [6.472, 8.523, 17.256], [3.167, 6.662, 16.198], [8.722, 2.158, 13.476], [1.195, 10.483, 21.808], [5.362, 6.818, 16.286], [9.95, 8.079, 23.818], [4.629, 1.979, 19.102], [4.701, 9.227, 23.393], [1.195, 2.506, 22.001], [2.387, 2.515, 16.942], [5.545, 8.408, 14.881], [5.716, 3.65, 19.498], [8.871, 5.428, 17.736], [6.448, 6.641, 22.296], [4.698, 2.508, 22.003], [9.946, 6.642, 22.294], [6.448, 0.017, 23.771], [2.948, 0.02, 23.761], [3.923, 0.206, 14.36], [2.945, 2.83, 23.816], [0.771, 6.624, 17.931], [4.766, 5.53, 19.491], [3.06, 1.286, 20.166], [9.947, 2.829, 23.82], [0.015, 9.354, 18.709], [7.38, 6.762, 15.597], [9.365, 3.991, 13.271], [5.22, 5.564, 14.752], [6.914, 0.434, 15.675], [2.466, 7.76, 17.87], [7.935, 4.947, 12.854], [10.348, 5.318, 16.335], [8.037, 8.088, 13.599], [2.174, 2.714, 13.041], [2.147, 0.944, 13.833], [2.642, 9.055, 19.37], [6.785, 6.212, 13.695], [5.284, 1.551, 15.3], [1.817, 9.039, 16.502], [7.374, 10.477, 12.994], [4.382, 1.451, 17.143], [0.997, 5.024, 19.632], [9.306, 10.343, 15.113], [2.868, 6.104, 19.97], [6.185, 6.857, 20.1], [4.23, 8.889, 13.708], [7.976, 8.947, 19.339], [9.662, 9.541, 12.112]]}, "structure_after_r2SCAN": {"cell_angstrom": [10.5, 10.5, 29.0], "elements": "Si Si Si O O O O O Si O O O O O O O O O Si O Si O O O Si O O O O O Si O Si O O Si Si O Si Si Si O O O Si O O O Si O O Si O Si Si O O O O O O O O Si O O O Si Si O Si Si Hf O O Hf Hf O Hf O O O O O O Hf O Hf O Hf Hf O O Hf Hf O O O O Hf O O Hf O O O O Hf Hf Hf O Hf O O O O O Hf O O O O O Hf O Hf Hf O Hf O O O Hf O Hf O O O O O Hf O O O O Ga O O Sn O Sn O O Sn O Sn Sn O O O Sn O O O Ga O O", "tags": "10100011001001011011010010101011010110001111011001101101000110010101100012212221222112122222121212221112112111221111212111212122111122222121112111111111111111111111111", "positions_angstrom": [[5.943, 8.179, 11.191], [5.356, 6.507, 5.797], [6.509, 2.246, 10.047], [4.18, 5.397, 5.636], [1.628, 4.806, 5.564], [1.114, 8.47, 7.731], [6.079, 3.723, 10.56], [3.865, 2.95, 15.066], [8.049, 5.33, 6.008], [6.78, 2.412, 8.461], [3.638, 2.994, 10.114], [6.089, 2.103, 5.944], [2.906, 4.525, 7.86], [2.595, 5.053, 14.266], [0.042, 10.028, 5.932], [6.206, 2.179, 13.515], [6.062, 6.761, 11.95], [6.75, 5.894, 5.203], [2.874, 5.618, 9.091], [7.461, 8.808, 11.038], [1.043, 8.726, 6.138], [5.486, 8.05, 9.672], [2.514, 9.02, 5.579], [9.442, 9.755, 8.265], [0.97, 1.656, 9.33], [4.476, 9.098, 7.483], [4.978, 9.172, 12.01], [7.927, 3.803, 6.517], [1.784, 10.259, 12.376], [8.487, 1.21, 6.714], [0.326, 4.532, 10.317], [2.447, 0.942, 9.416], [0.017, 8.71, 8.888], [0.216, 4.319, 11.905], [3.513, 2.834, 5.923], [3.941, 1.564, 9.395], [7.501, 1.609, 12.722], [0.571, 7.324, 5.478], [4.574, 1.642, 6.296], [4.758, 7.742, 8.317], [3.367, 3.785, 13.67], [0.151, 0.994, 10.575], [5.296, 1.147, 10.233], [4.382, 4.146, 12.494], [0.358, 5.767, 5.917], [0.879, 3.216, 9.571], [0.89, 9.058, 10.19], [5.62, 6.753, 7.379], [9.351, 6.058, 8.443], [1.482, 5.632, 9.929], [9.376, 4.938, 9.63], [4.083, 9.208, 5.902], [4.063, 5.448, 10.196], [2.518, 6.609, 14.746], [9.804, 0.37, 7.136], [9.608, 7.433, 9.225], [4.896, 7.964, 5.177], [0.142, 5.61, 7.538], [4.504, 1.344, 7.901], [7.655, 1.82, 11.122], [0.912, 6.665, 15.123], [0.369, 1.413, 7.84], [4.37, 0.25, 5.478], [4.552, 4.099, 10.885], [9.456, 5.36, 5.182], [2.988, 7.753, 13.752], [3.315, 7.041, 8.483], [0.557, 10.126, 11.334], [8.259, 9.254, 12.339], [8.207, 6.273, 7.329], [3.06, 4.377, 6.236], [7.349, 2.369, 6.925], [6.286, 8.788, 19.052], [10.306, 5.22, 23.6], [6.809, 8.027, 23.655], [9.659, 7.746, 18.51], [1.559, 9.178, 23.224], [10.308, -0.03, 23.601], [8.557, 3.927, 23.229], [7.508, 3.062, 16.39], [1.558, 7.708, 21.834], [1.556, 5.183, 21.642], [3.306, 5.22, 23.596], [3.595, 3.551, 18.467], [1.202, 4.142, 17.638], [3.308, 1.344, 22.126], [10.041, 3.813, 15.158], [8.56, 9.177, 23.229], [6.805, 2.777, 23.656], [6.807, 1.341, 22.131], [1.557, 3.928, 23.224], [8.555, 2.456, 21.842], [9.535, 8.432, 16.638], [3.308, 6.594, 22.126], [7.679, 4.133, 17.981], [5.066, 10.433, 21.643], [10.374, 6.44, 20.002], [3.309, 8.03, 23.651], [5.063, 5.184, 21.644], [5.058, 3.928, 23.226], [1.737, 1.144, 17.854], [4.757, 7.451, 18.186], [7.873, 8.968, 15.418], [8.558, 7.707, 21.84], [10.43, 1.086, 20.061], [9.455, 0.954, 17.353], [8.557, 5.18, 21.646], [1.753, 0.099, 19.573], [0.414, 10.116, 16.562], [8.825, 1.768, 15.566], [5.06, 7.708, 21.838], [10.305, 1.342, 22.128], [6.102, 5.376, 17.58], [6.444, 0.492, 19.312], [1.276, 1.356, 15.457], [8.368, 2.658, 19.062], [8.557, 10.431, 21.646], [8.702, 0.755, 19.202], [6.807, 5.218, 23.603], [6.784, 8.598, 17.218], [3.423, 6.702, 16.149], [8.864, 2.188, 13.474], [1.556, 10.433, 21.642], [5.641, 6.871, 16.213], [10.311, 8.029, 23.652], [4.968, 2.023, 19.054], [5.061, 9.178, 23.226], [1.555, 2.457, 21.835], [2.627, 2.627, 16.972], [5.706, 8.573, 14.93], [6.061, 3.686, 19.385], [9.154, 5.62, 17.656], [6.809, 6.591, 22.13], [5.058, 2.458, 21.836], [10.307, 6.592, 22.128], [6.808, -0.032, 23.605], [3.309, -0.03, 23.594], [4.013, 0.215, 14.315], [3.306, 2.78, 23.65], [1.181, 6.761, 17.886], [5.125, 5.541, 19.365], [3.383, 1.314, 20.027], [10.308, 2.779, 23.653], [0.406, 9.332, 18.594], [7.603, 6.847, 15.511], [9.614, 3.972, 13.266], [5.415, 5.689, 14.66], [7.104, 0.554, 15.676], [2.825, 7.967, 17.672], [8.109, 4.845, 13.021], [10.616, 5.352, 16.322], [8.158, 8.127, 13.508], [2.317, 2.725, 13.018], [2.23, 0.962, 13.795], [3.075, 9.168, 19.203], [7.0, 6.261, 13.599], [5.39, 1.477, 15.194], [2.124, 9.19, 16.303], [7.508, 10.516, 13.03], [4.556, 1.553, 17.1], [1.436, 5.342, 19.39], [9.5, 10.358, 15.054], [3.201, 6.11, 19.858], [6.567, 6.858, 19.933], [4.406, 8.896, 13.677], [8.288, 9.023, 19.262], [9.786, 9.612, 12.144]]}, "run_times": ["melt and quench of 2 cells with the learned potential PET-MAD, 64 runs (167 atoms): 2,105 to 6,058 s each on 4 vCPUs (AMD EPYC, Intel Xeon).", "r²SCAN relaxation, 128 runs (167 atoms): 113 to 1,350 s each on 16 vCPUs (AMD EPYC, Intel Xeon).", "HSE06 single point, 4 runs (167 atoms): 551 to 1,048 s each on 16 vCPUs (Intel Xeon)."]}